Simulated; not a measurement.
{"formula": "Na2AgMgF6", "space_group": "P2_1/c", "property": "band gap", "method": {"name": "HSE06, without phonons or spin–orbit coupling", "program": "dft", "known_error": "We have no test on such magnets, and in our tests on 44 magnetic insulators of 3d metals HSE06 missed the measured gap by 0.7 eV on average."}, "notes": ["Whether the gap is direct is judged in the zone of the magnetic cell, which is twice as large as the crystal's primitive cell and folds its bands.", "The remaining notes are on the crystal's structure and ground state.", "r²SCAN can choose the wrong magnetic order, or give one to a crystal that really has none."], "structure": {"cell": {"a": 5.32, "b": 5.599, "c": 9.914, "beta": 122.31}, "sites": [["Na", "4e", 0.2239, 0.0607, 0.7441], ["Ag", "2a", 0, 0, 0], ["Mg", "2d", 0.5, 0, 0.5], ["F", "4e", 0.1409, 0.1935, 0.4406], ["F", "4e", 0.2304, 0.7102, 0.4191], ["F", "4e", 0.4128, 0.0645, 0.2861]], "relaxed_in": "r²SCAN", "starting_structure": "a calculated one from the Alexandria database"}, "values": {"band_gap_eV": 3.15, "gap_type": "direct", "least_direct_gap_eV": 3.15, "sizes_of_the_largest_moments_within_atomic_spheres_μB": {"Ag": 0.64}}, "ground_state": {"method": "r²SCAN", "program": "dft", "energy_above_hull_meV_per_atom": 30, "band_gap_eV": 1.32, "magnetic_order": "antiferromagnetic"}, "run_times": {"this_property": ["HSE06 single point with band energies (40 atoms, 16 k-points, bands at 6 k-points, spin-polarised): 1.9 min on 32 vCPUs (Intel Xeon)."]}}